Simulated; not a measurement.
{"formula": "SrFeAgP", "space_group": "P4/nmm", "property": "altermagnetism and spin splitting", "method": {"name": "r²SCAN", "program": "dft", "known_error": "Its classing of a given order agreed with a second analysis for all 137 antiferromagnets in our tests, so it is as sure as the calculated order and structure."}, "notes": ["In the calculated order, spins are opposed in half of the Fe–Fe pairs at 2.73 Å and in all at 3.86 Å. The real crystal's pattern can be another.", "The remaining notes are on the crystal's structure and ground state.", "r²SCAN puts the magnetic metals Cr, Fe and Co too low in energy beside many of their compounds, so one that has been made can seem unstable, most of all where that element is among its competing phases.", "In square sheets of Fe in tetrahedra, r²SCAN gives moments that are too large, and often a gap. Real crystals with such sheets are mostly metals, with smaller moments or, as in FeSe and LiFeAs, no magnetic order.", "r²SCAN can give a metal moments that are too large, or that the real one lacks, and can choose the wrong order."], "caution": "The crystal's structure or ground state is in some doubt; see the notes after the results.", "values": {"is_altermagnet": false, "largest_spin_moment_within_a_sphere_μB": 2.47}, "structure": {"origin_choice": 2, "cell": {"a": 3.865, "c": 11.175}, "sites": [["Sr", "2c", 0.25, 0.25, 0.2515], ["Fe", "2a", 0.75, 0.25, 0], ["Ag", "2b", 0.75, 0.25, 0.5], ["P", "2c", 0.25, 0.25, 0.8863]], "relaxed_in": "r²SCAN", "starting_structure": "a calculated one from the Alexandria database"}, "ground_state": {"method": "r²SCAN", "program": "dft", "energy_above_hull_meV_per_atom": 109, "magnetic_order": "antiferromagnetic"}, "notes_on_the_results": {"notes": ["It isn't an altermagnet, since a translation takes one spin's atoms to the other's, which makes the two spins' bands the same at every k-point. None of the orders that were searched is one.", "The remaining notes are on the crystal's structure and ground state.", "In its magnetic order, a distortion strains the crystal by up to 0.9%, which is averaged out in the structure that is given."]}}